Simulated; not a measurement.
{"formula": "La3Ni2Au4", "space_group": "C2/m", "property": "electric field gradients and quadrupole couplings", "method": {"name": "r²SCAN", "program": "our DFT code", "known_error": "These runs use's own PAW data, which differ from the ground state's."}, "notes": ["The gradients are for atoms at rest. Vzz is the tensor's principal value of largest size. A coupling is the size of eQVzz/h, for the isotope's tabulated quadrupole moment Q (Stone, IAEA, INDC(NDS)-0833, 2021). A site's number counts its element's sites in the structure's order.", "Spin–orbit coupling is left out, which can move the gradients at and beside Au. In our tests it moved some heavy elements' by next to nothing, and Bi's in Bi₂Se₃ by over half."], "caution": "Some of these results are doubtful; see the notes after them.", "values": {"sites": {"La1": {"Vzz_1e21_V_per_m2": 2.69, "asymmetry": 0.87, "isotope": "139La", "quadrupole_coupling_size_MHz": 13.4, "highest_NQR_line_MHz": 2.63}, "La2": {"Vzz_1e21_V_per_m2": 2.6, "asymmetry": 0.24, "isotope": "139La", "quadrupole_coupling_size_MHz": 13.0, "highest_NQR_line_MHz": 2.76}, "Ni": {"Vzz_1e21_V_per_m2": 5.4, "asymmetry": 0.52, "isotope": "61Ni", "quadrupole_coupling_size_MHz": 21.2, "highest_NQR_line_MHz": 11.0}, "Au1": {"Vzz_1e21_V_per_m2": 26.6, "asymmetry": 0.11, "Vzz_axis": "at 88° to its shortest bond (to Ni)", "isotope": "197Au", "quadrupole_coupling_size_MHz": 351, "highest_NQR_line_MHz": 176}, "Au2": {"Vzz_1e21_V_per_m2": -32.8, "asymmetry": 0.83, "Vzz_axis": "towards a neighbouring Ni", "isotope": "197Au", "quadrupole_coupling_size_MHz": 434, "highest_NQR_line_MHz": 241}}}, "structure": {"cell": {"a": 11.383, "b": 4.301, "c": 9.064, "beta": 111.94}, "sites": [["La", "2a", 0, 0, 0], ["La", "4i", 0.3237, 0, 0.348], ["Ni", "4i", 0.3887, 0, 0.7251], ["Au", "4i", 0.0448, 0, 0.3728], ["Au", "4i", 0.2824, 0, 0.925]], "relaxed_in": "r²SCAN", "starting_structure": "a calculated one from the Alexandria database"}, "ground_state": {"method": "r²SCAN", "program": "our DFT code", "energy_above_hull_meV_per_atom": 60, "magnetic_order": "none"}, "notes_on_the_results": {"notes": ["By Löwdin's projections in our DFT code, Au1's d orbitals hold 9.63 electrons, and dxy + dx²−y² − (dxz + dyz)/2 − dz² is −0.01, with z along the axis of Vzz; Au2's d orbitals hold 9.64 electrons, and dxy + dx²−y² − (dxz + dyz)/2 − dz² is 0.00, with z along the axis of Vzz. These counts move charge from anions to cations, so they compare only between sites with like neighbours, and to about 0.03 electron. A positive imbalance makes Vzz more positive, but uneven p orbitals, which aren't counted, often outweigh it.", "The gradient at Au1 and Au2 is less sure than the known error says. Those of linear gold(I) were 11 to 38% too small, and those of square-planar gold(III) up to 1.9 mm/s off, most of all where the measured one is near zero.", "The gradient at Ni is less sure than the known error says. In our repeats of gradients over 0.3 × 10²¹ V/m² that passed our other checks, our DFT code's and VASP's sizes differed by over a quarter at 17 of 48 sites of Ni, against 4% of the sites of most other elements.", "At La1, La2 and Ni, a coarser mesh of k-points may change the gradient by up to a quarter, or by 0.04 × 10²¹ V/m² where it is small.", "Where the asymmetry is near 1, Vzz's sign and axis say little."]}, "run_times": {"this_property": ["Our DFT code, r²SCAN single point with electric field gradients (9 atoms, 1,920 k-points): 72 s on 16 vCPUs (Intel Xeon).", "Our DFT code, r²SCAN single point with electric field gradients on a coarser k-mesh as a check (9 atoms, 972 k-points): 2.6 min on 4 vCPUs (Intel Xeon).", "Our DFT code, r²SCAN single point (9 atoms, 480 k-points): 32 s on 16 vCPUs (AMD EPYC).", "Together these used 38 vCPU-minutes."]}}